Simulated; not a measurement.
{"formula": "Na4La3BiS8", "space_group": "R-3m", "property": "electric field gradients and quadrupole couplings", "method": {"name": "r²SCAN+rVV10", "program": "dft", "known_error": "In our tests on 74 crystals, 83 quadrupole couplings of various elements lay typically 10% from the measured ones, and within 25% four times in five, though small ones can be far off."}, "notes": ["The gradients are for atoms at rest. Vzz is the tensor's principal value of largest size. A coupling is the size of eQVzz/h, for the isotope's tabulated quadrupole moment Q (Stone, IAEA, INDC(NDS)-0833, 2021, and for Bi arXiv:2503.19488). A site's number counts its element's sites in the structure's order. The gradients are calculated with harder PAW data than usual, which can change the gradients at elements other than Bi by about a tenth.", "Spin–orbit coupling is left out, which can move the gradients at and beside Bi. In our tests it moved some heavy elements' by next to nothing, and Bi's in Bi₂Se₃ by over half.", "The remaining notes are on the crystal's structure and ground state.", "Without spin–orbit coupling, the gap in r²SCAN+rVV10 of a compound of Pb, Bi or Po can be far wider than the real one, as it is in PbTe and Bi₂Te₃.", "With spin–orbit coupling a gap in r²SCAN+rVV10 is usually too narrow, so it needn't be nearer the real one than the gap without."], "structure": {"cell": {"a": 8.325, "c": 19.748}, "sites": [["Na", "3a", 0, 0, 0], ["Na", "9e", 0.5, 0, 0], ["La", "9d", 0.5, 0, 0.5], ["Bi", "3b", 0, 0, 0.5], ["S", "6c", 0, 0, 0.2465], ["S", "18h", 0.1643, 0.8357, 0.5799]], "relaxed_in": "r²SCAN+rVV10", "starting_structure": "a calculated one from the Alexandria database"}, "values": {"sites": {"Na1": {"Vzz_1e21_V_per_m2": 0.073, "asymmetry": 0.0, "isotope": "23Na", "quadrupole_coupling_size_MHz": 0.183, "highest_NQR_line_MHz": 0.092}, "Na2": {"Vzz_1e21_V_per_m2": 0.056, "asymmetry": 0.4, "isotope": "23Na", "quadrupole_coupling_size_MHz": 0.142, "highest_NQR_line_MHz": 0.073}, "La": {"Vzz_1e21_V_per_m2": 4.68, "asymmetry": 0.11, "isotope": "139La", "quadrupole_coupling_size_MHz": 23.3, "highest_NQR_line_MHz": 4.99}, "Bi": {"Vzz_1e21_V_per_m2": -2.69, "asymmetry": 0.0, "Vzz_axis": "along c", "isotope": "209Bi", "quadrupole_coupling_size_MHz": 27.4, "highest_NQR_line_MHz": 4.57}, "S1": {"Vzz_1e21_V_per_m2": 0.26, "asymmetry": 0.0, "isotope": "33S", "quadrupole_coupling_size_MHz": 0.433, "highest_NQR_line_MHz": 0.216}, "S2": {"Vzz_1e21_V_per_m2": 6.75, "asymmetry": 0.02, "isotope": "33S", "quadrupole_coupling_size_MHz": 11.3, "highest_NQR_line_MHz": 5.66}}}, "ground_state": {"method": "r²SCAN+rVV10", "program": "dft", "energy_above_hull_meV_per_atom": 1, "magnetic_order": "none"}, "notes_on_the_results": {"notes": ["By Löwdin's projections, Bi's p orbital along the axis of Vzz holds 0.71 electrons, and the two across it 0.69 each on average. These counts move charge from anions to cations, so they compare only between sites with like neighbours, and to about 0.03 electron. In our tests an imbalance of under 0.2 electron followed the gradient poorly."]}, "run_times": {"this_property": ["r²SCAN+rVV10 single point with electric field gradients (16 atoms, 98 k-points, 800 eV cutoff): 68 s on 4 vCPUs (Intel Xeon).", "r²SCAN+rVV10 single point (16 atoms, 98 k-points): 34 s on 4 vCPUs (Intel Xeon).", "Together these used 6.8 vCPU-minutes."]}}